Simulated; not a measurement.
{"formula": "Rb2YScTe4", "space_group": "P2/m", "property": "point defect", "of": {"defect": "Y on Rb's site", "site": ["Rb", "1e", 0.5, 0.5, 0]}, "method": {"name": "HSE06 supercell at one k-point, with the atoms held where r²SCAN+rVV10 left them after a search in PBEsol, and corrected for its size", "program": "VASP 6.6.1, with our DFT code for the band gap and the permittivities, and pydefect 0.10.1 for the correction"}, "notes": ["Charges from +2 to −2 were calculated, in a supercell of 48 atoms whose images lie 9.8 Å apart. There, at one mean-value k-point, away from Γ, VASP relaxed 21 defect structures with PBEsol, and then, with r²SCAN+rVV10, the best at each charge that the defect held. A relaxation stops, often at its first step in the second functional, once it is predicted to gain under 4 meV more in the first or 8 meV in the second, and that gain is counted. One that runs out of steps may have up to 50 meV left. The size correction (after Kumagai and Oba) uses a static permittivity of 7.7 to 15.2 by axis. Of two sites it is on the one that is lowest at a charge of +2, by 0.19 eV in PBEsol. Its other charges were started only there, and on another site its levels may differ.", "Each charge's spin was chosen at a k-point that splits degenerate levels, and in PBEsol unless another came close there, so a higher one may be the true one. Only the nearest neighbours are listed, so longer bonds may be left out.", "The remaining notes are on the crystal's structure and ground state.", "The gap in r²SCAN+rVV10 is typically 20 to 30% too narrow, by our tests.", "With spin–orbit coupling a gap in r²SCAN+rVV10 is usually too narrow, so it needn't be nearer the real one than the gap without."], "caution": "Some of these results are doubtful; see the notes after them.", "structure": {"cell": {"a": 7.622, "b": 4.396, "c": 8.789, "beta": 106.77}, "sites": [["Rb", "1a", 0, 0, 0], ["Rb", "1e", 0.5, 0.5, 0], ["Y", "1f", 0, 0.5, 0.5], ["Sc", "1g", 0.5, 0, 0.5], ["Te", "2m", 0.2433, 0, 0.6993], ["Te", "2n", 0.2786, 0.5, 0.306]], "relaxed_in": "r²SCAN+rVV10", "starting_structure": "a calculated one from the Alexandria database"}, "values": {"host_band_gap_eV": 1.76, "stable_charges": [2, 1, 0], "transition_levels": [{"charges": "+2/+1", "above_valence_band_eV": 1.23, "below_conduction_band_eV": 0.54}, {"charges": "+1/0", "above_valence_band_eV": null, "below_conduction_band_eV": null}]}, "ground_state": {"method": "r²SCAN+rVV10", "program": "our DFT code", "energy_above_hull_meV_per_atom": 8, "magnetic_order": "none"}, "notes_on_the_results": {"notes": ["VASP then ran HSE06 on five of the defect's structures and on the perfect cell, with the atoms held. Those are the states that were stable in r²SCAN or might become so, and the hybrid hasn't tested any other charge. The valence-band top is the perfect cell's highest level, moved by r²SCAN's step from its k-point to the true top, and the gap of 1.8 eV is HSE06's by our DFT code. These values leave out spin–orbit coupling, which narrows the ground state's gap by 0.29 eV.", "A carrier is widely spread in the hybrid. In so small a cell its exchange with itself and the size correction then make its level too deep, so that isn't settled.", "As the Fermi level rises through the gap, the defect's charge goes from +2 to +1, then 0. (+2/+1) lies 1.23 eV above the valence-band top and 0.54 eV below the conduction-band bottom. (+1/0) isn't settled, and came out 1.70 eV above the valence-band top and 0.07 eV below the conduction-band bottom. No negative state was found to be stable in the gap (though the crossing (0/−1) lies only 0.18 eV inside the conduction band).", "Counting from the valence-band top, the study from r²SCAN+rVV10's energies, in the same gap, has (+2/+1) at 1.14 eV; (+1/0) at 1.73 eV.", "At a charge of +2, it has 6 Te at 3.22 to 3.35 Å, where Rb had 6 Te at 3.56 Å. At a charge of +1, with one unpaired electron and 57% of the atoms' spin on one Y, it has 6 Te at 3.25 to 3.36 Å, where Rb had 6 Te at 3.56 Å. At a charge of 0, with two unpaired electrons and 33% of the atoms' spin on one Y, it has 6 Te at 3.29 to 3.37 Å, where Rb had 6 Te at 3.56 Å.", "At a charge of 0 a carrier has a wide orbital, which in so small a cell gains up to 0.08 eV too much by exchange with itself, so it may be bound that much less."], "on_the_method": {"known_error": "This sort of defect wasn't checked systematically, but donors' levels deeper than 0.1 eV were 0.3 eV from measured ones on average, and anion vacancies' 0.5 eV."}}, "run_times": {"this_property": ["Our DFT code, r²SCAN single point, 2 runs (8 atoms): 12 s (36 k-points) and 16 s (140 k-points) on 4 vCPUs (Intel Xeon).", "Our DFT code, r²SCAN single point with band energies (8 atoms, 36 k-points, bands at 96 k-points): 5 s on 16 vCPUs (AMD EPYC).", "Our DFT code, r²SCAN single point with band energies, 2 runs (8 atoms): 12 s (36 k-points, bands at 21 k-points) and 15 s (72 k-points, bands at 4 k-points) on 4 vCPUs (Intel Xeon).", "Our DFT code, HSE06 single point with band energies (8 atoms, 48 k-points, bands at 2 k-points): 2.4 min on 16 vCPUs (Intel Xeon).", "Our DFT code, r²SCAN DFPT Γ-point phonons, permittivity and Born charges with their ground state (8 atoms, 80 k-points, further k-points of its own for the field's response): 43 s on 16 vCPUs (AMD EPYC).", "pydefect, finite-size charge corrections, 29 runs: 2 to 8 s each on 4 vCPUs (AMD EPYC), summing to 1.9 min.", "Its runs, timed or not, include those on the perfect crystal, and the semilocal search for the defect's structures."]}}